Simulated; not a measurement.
{"formula": "Sr8InSn2", "space_group": "C2/m", "property": "Mössbauer parameters", "of": {"nucleus": "119Sn"}, "method": {"name": "r²SCAN", "program": "dft", "known_error": "These runs use the DFT code's usual PAW data, as the ground state did."}, "notes": ["The parameters are for atoms at rest. Velocities are for the γ ray of 23.87 keV. The splitting has the sign of eQVzz, for the excited level's tabulated quadrupole moment Q of −132 mb (Stone, IAEA, INDC(NDS)-0833, 2021).", "The hyperfine field rests on the calculated magnetic order, leaves out its orbital and dipolar parts, and isn't given as a value. At Sb in Pd₂MnSb it was 15% too large (Phys. Rev. C 13, OSTI 7362589).", "The isomer shift is against CaSnO₃ or SnO₂, from the density at the nucleus by a straight line that is fitted to the measured shifts of 27 sites. How well it ranks similar crystals hasn't been tested.", "Spin–orbit coupling is left out, which can move the gradients at and beside In and Sn. In our tests it moved some heavy elements' by next to nothing, and Bi's in Bi₂Se₃ by over half.", "The gradients are those of the magnetic state, whose order, uneven filling of the orbitals or slight distortion can give a site a gradient or an asymmetry that the structure's symmetry forbids."], "caution": "The crystal's structure or ground state is in some doubt; see the notes after the results.", "values": {"sites": {"Sn": {"isomer_shift_mm_per_s": 1.88, "quadrupole_splitting_mm_per_s": 0.26, "Vzz_1e21_V_per_m2": -2.97, "asymmetry": 0.54, "Vzz_axis": "along b", "contact_hyperfine_field_T": null}}}, "structure": {"cell": {"a": 21.107, "b": 5.64, "c": 7.897, "beta": 104.12}, "sites": [["Sr", "4i", 0.0926, 0, 0.4447], ["Sr", "4i", 0.1626, 0, 0.9616], ["Sr", "4i", 0.2905, 0, 0.6882], ["Sr", "4i", 0.4646, 0, 0.2075], ["In", "2a", 0, 0, 0], ["Sn", "4i", 0.3078, 0, 0.2771]], "relaxed_in": "r²SCAN", "starting_structure": "a calculated one from the Alexandria database"}, "ground_state": {"method": "r²SCAN", "program": "dft", "energy_above_hull_meV_per_atom": 60, "magnetic_order": "ferromagnetic", "kind_of_order_is_decided_in_this_method": false}, "notes_on_the_results": {"notes": ["At Sn the calculation gives a contact hyperfine field of size 3.3 T.", "The remaining notes are on the crystal's structure and ground state.", "The magnetic order is undecided, since the lowest states are too close to rank with confidence. DFT often gives a metal weak moments that the real one lacks, so this one's may not be real."]}, "run_times": {"this_property": ["r²SCAN single point with electric field gradients (11 atoms, 450 k-points, spin-polarised): 2.6 min on 16 vCPUs (Intel Xeon).", "r²SCAN single point with electric field gradients on a coarser k-mesh as a check (11 atoms, 200 k-points, spin-polarised): 55 s on 16 vCPUs (Intel Xeon).", "Together these used 56 vCPU-minutes."]}}